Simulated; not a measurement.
{"formula": "Ba3YIrO6", "space_group": "R-3c", "property": "large polarons", "method": {"name": "r²SCAN, by Fröhlich's model and Feynman's solution of it, from the band masses, the Born charges and the vibrations at Γ", "program": "dft", "known_error": "In our tests on six simple semiconductors and halides, the electrons' coupling lay within 20% of the value that follows from measurements in five (listed by Devreese, arXiv:cond-mat/0004497) and was half of it in CuCl (whose measured phonon we took from memory), and holes, edges of d or f bands and compounds of Pb, Bi or Po weren't tested."}, "notes": ["Spin–orbit coupling is left out. Where an edge is made of the levels of Ir, other than s levels, it can change that carrier's mass severalfold, and the other values change with the mass.", "Masses are in electron masses, at the polar phonons' energy from each band edge, and α is the Fröhlich coupling. The model leaves out short-range forces, which can trap a carrier whatever its α.", "Here k is in the reciprocal vectors of the cell that is given.", "The remaining notes are on the crystal's structure and ground state.", "In our tests on compounds of Rh, Ir, Pd, Pt or Au with oxygen or a halogen, the gap in r²SCAN was typically 30 to 50% narrower than HSE06's, which may itself be too wide.", "With spin–orbit coupling a gap in r²SCAN is usually too narrow, so it needn't be nearer the real one than the gap without."], "values": {"electron_frohlich_coupling": 4.04, "electron_polaron_binding_meV": 185, "electron_polaron_mass_m_e": null, "hole_frohlich_coupling": null, "hole_polaron_binding_meV": null, "hole_polaron_mass_m_e": null, "mean_longitudinal_polar_phonon_meV": 44}, "structure": {"cell": {"a": 10.286, "c": 11.64}, "sites": [["Ba", "18e", 0.3675, 0, 0.25], ["Y", "6a", 0, 0, 0.25], ["Ir", "6b", 0, 0, 0], ["O", "36f", 0.0184, 0.1684, 0.3857]], "relaxed_in": "r²SCAN", "starting_structure": "a guess, made by putting other elements into another crystal's structure, and relaxing or resizing it with learned potentials"}, "ground_state": {"method": "r²SCAN", "program": "dft", "energy_above_hull_meV_per_atom": 0, "magnetic_order": "none"}, "notes_on_the_results": {"notes": ["ε∞ is 4.81 and ε₀ is 15.0, and 1/ε∞ − 1/ε₀, as a mean over directions, is 0.142. The longitudinal polar modes that screen most lie between 20 and 70 meV. One mean stands for them only roughly.", "Electrons, at a point near k = (0.07, 0.07, 0): the conductivity mass is 1.2, and α uses ⟨√m⟩² = 2.3. Summed over the polar modes, α is 4.04, and with a mean phonon of 43 meV the length √(ħ/2mω) is 6.2 Å. The polaron is bound by 185 meV, and its mass is 5.8. With the band's anisotropy, the coupling adds to the polaron's mass, to first order, as α = 6.71 would in a round band. By direction and band, the masses run from about 0.39 to 9.3 or more, so one mass stands for them only roughly. The polaron's mass counts as no value, since at so strong a coupling it rises steeply with any error in α, and the carrier may trap itself.", "Holes, at the zone-boundary point k = (0.5, 0.5, 0): by our interpolation, one of their bands is flat, or curves the other way, in some direction, so no mass is given, and the model isn't applied.", "Each band within 0.12 eV of an edge is calculated out to 0.4 Å⁻¹ from it, and interpolated smoothly between the calculated directions. The conductivity mass is from the carriers' mean squared speed in those bands, by Boltzmann's weights. Their kT is set to two fifths of the phonons' energy, so that a parabolic band's current would be carried at that energy.", "For the coupling and the range of masses, a band is taken as a parabola in each direction, which understates α and the polaron's mass where it flattens further out. Where it doesn't reach the phonons' energy, the parabola is fitted where it comes nearest to that, and is rough. In the coupling, a split-off band counts by its Boltzmann factor at 300 K, or is left out if it's over 0.04 eV away and flat in some direction. A polaron's mass is the conductivity mass times the factor that Feynman's whole solution gives for the ellipsoid that best fits its band."]}, "run_times": {"this_property": ["r²SCAN DFPT Γ-point phonons, permittivity and Born charges with their ground state (22 atoms, 54 k-points, further k-points of its own for the field's response): 58 s on 16 vCPUs (AMD EPYC).", "r²SCAN single point with band energies, 2 runs (22 atoms, 32 k-points): 19 s (bands at 197 k-points) and 24 s (bands at 105 k-points) on 16 vCPUs (AMD EPYC).", "r²SCAN single point with band energies, 5 runs (22 atoms, 32 k-points): from 11 s (bands at 3 k-points) to 18 s (bands at 15 k-points) on 4 vCPUs (AMD EPYC), summing to 71 s.", "Together these used 32 vCPU-minutes."]}}